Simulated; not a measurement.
{"formula": "Co2Ni3Pt", "space_group": "R-3m", "property": "magnetic moments under pressure", "method": {"name": "r²SCAN, from cells of slightly less and more volume with the shape and atoms relaxed, at 0 K", "program": "dft", "known_error": "In our tests of r²SCAN on three strongly magnetic metals, the net moment's fall with pressure was within 12% of the measured one in two of them, but three times too small in YFe₂, and in 29 crystals whose d ln m/d ln V was 1 or more, another meta-GGA found no magnetic order in half, and typically differed by a factor of two in the rest."}, "notes": ["The values leave out spin–orbit coupling.", "The remaining notes are on the crystal's structure and ground state.", "r²SCAN puts the magnetic metals Cr, Fe and Co too low in energy beside many of their compounds, so one that has been made can seem unstable, most of all where that element is among its competing phases.", "r²SCAN can give a metal moments that are too large, or that the real one lacks, and can choose the wrong order."], "values": {"log_moment_slope_with_log_volume": 0.52, "hydrostatic_bulk_modulus_GPa": 220}, "structure": {"cell": {"a": 5.056, "c": 18.763}, "sites": [["Co", "3a", 0, 0, 0], ["Co", "9e", 0.5, 0, 0], ["Ni", "18h", 0.1647, 0.8353, 0.5585], ["Pt", "6c", 0, 0, 0.2215]], "relaxed_in": "r²SCAN", "starting_structure": "a calculated one from the Alexandria database"}, "ground_state": {"method": "r²SCAN", "program": "dft", "energy_above_hull_meV_per_atom": 35, "magnetic_order": "ferromagnetic"}, "notes_on_the_results": {"notes": ["With 2% less and more volume (steps of 0.02 in ln V), and the shape and atoms relaxed, in the same magnetic order, the pressure changes by +4.62 and −4.19 GPa, which is a bulk modulus of 220 GPa. Each 1% of volume changes a by 0.31% and c by 0.37%.", "The integral of the spin density's size, which is 1.28 μB per atom, changes by −1.14% when squeezed and by +0.95% when stretched, so d ln m/d ln V is 0.52. The net moment changes by −0.069 and +0.055 μB per formula unit."]}, "run_times": {"this_property": ["r²SCAN relaxation in a fixed cell, 7 runs (12 atoms, 700 k-points, spin-polarised): from 11 s (1 step) to 65 s (3 steps) on 16 vCPUs, summing to 4.5 min."]}}